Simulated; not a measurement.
{"formula": "BaPdTeO6", "space_group": "P312", "property": "point defect", "of": {"defect": "Ho on Pd's site"}, "method": {"name": "HSE06 supercell at one k-point, with the atoms held where r²SCAN left them after a search in PBEsol, and corrected for its size, with the 4f electrons of Ho held in the core, as many as Ho³⁺ has", "program": "VASP 6.6.1, with our DFT code for the band gap and the permittivities, and pydefect 0.10.1 for the correction", "known_error": "This sort of defect wasn't checked systematically, but donors' levels deeper than 0.1 eV were 0.3 eV from measured ones on average, and anion vacancies' 0.5 eV; any level at which the 4f shell of Ho gains or loses an electron is missing, and so is any charge that needs one; it binds localised holes less deeply than our study in r²SCAN, by up to 2 eV in the widest gaps."}, "notes": ["Charges from +1 to −1 were calculated, in a supercell of 72 atoms whose images lie 10.4 Å apart. There, at one mean-value k-point, away from Γ, VASP relaxed nine defect structures with PBEsol, and then, with r²SCAN, the best at each charge that the defect held. A relaxation stops, often at its first step in the second functional, once it is predicted to gain under 4 meV more in the first or 8 meV in the second, and that gain is counted. One that runs out of steps may have up to 50 meV left. The size correction (after Kumagai and Oba) uses a static permittivity of 7.7 to 11.4 by axis.", "The 4f electrons of Ho are held in the core, so any band edge, level or trapping that they would bring is left out.", "Only the nearest neighbours are listed, so longer bonds may be left out.", "In such a compound of Pd, HSE06's gap may be too wide as well as too narrow, and the levels' depths err with it.", "The remaining notes are on the crystal's structure and ground state.", "In our tests on compounds of Rh, Ir, Pd, Pt or Au with oxygen or a halogen, the gap in r²SCAN was typically 30 to 50% narrower than HSE06's, which may itself be too wide."], "values": {"host_band_gap_eV": 3.32, "stable_charges": [0, -1], "further_charges_may_be_stable": true, "transition_levels": [{"charges": "0/-1", "above_valence_band_eV": 0.67, "below_conduction_band_eV": 2.64}]}, "structure": {"cell": {"a": 5.22, "c": 5.841}, "sites": [["Ba", "1a", 0, 0, 0], ["Pd", "1d", "1/3", "2/3", 0.5], ["Te", "1f", "2/3", "1/3", 0.5], ["O", "6l", 0.3798, 0.0095, 0.6873]], "relaxed_in": "r²SCAN", "starting_structure": "a calculated one from the Alexandria database"}, "ground_state": {"method": "r²SCAN", "program": "our DFT code", "energy_above_hull_meV_per_atom": 0, "magnetic_order": "none"}, "notes_on_the_results": {"notes": ["VASP then ran HSE06 on two of the defect's structures and on the perfect cell, with the atoms held. Those are the states that were stable in r²SCAN or might become so, and the hybrid hasn't tested any other charge. The valence-band top is the perfect cell's highest level, moved by r²SCAN's step from its k-point to the true top, and the gap of 3.3 eV is HSE06's by our DFT code. These values leave out spin–orbit coupling, which narrows the ground state's gap by 0.05 eV.", "As the Fermi level rises through the gap, the defect's charge goes from 0 to −1. (0/−1) lies 0.67 eV above the valence-band top and 2.64 eV below the conduction-band bottom. No positive state was found to be stable in the gap (but no starting structure put a second hole into the first one's distortion).", "Counting from the valence-band top, the study from r²SCAN's energies, in the same gap, has (0/−1) at 1.03 eV. That study's energy at a charge of 0 isn't plain r²SCAN's, whose self-interaction tends to spread a carrier. The trapped hole's energy is taken from its orbital, as calculated in the same structure without that carrier.", "At a charge of −1, it has 6 O at 2.20 Å, where Pd had 6 O at 2.01 Å. At a charge of 0, with one unpaired electron and 74% of the atoms' spin on two O and one Pd, it has 6 O at 2.19 to 2.22 Å, where Pd had 6 O at 2.01 Å.", "With self-interaction taken out, the study in r²SCAN traps a hole 1.03 eV from the valence-band top, at a charge of 0. Methods can differ by half an eV or more on such a carrier, even on one structure."]}, "run_times": {"this_property": ["Our DFT code, r²SCAN single point (9 atoms, 81 k-points): 12 s on 4 vCPUs (Intel Xeon).", "Our DFT code, HSE06 single point with band energies (9 atoms, 81 k-points, bands at 1 k-point): 19 s on 16 vCPUs (AMD EPYC).", "Our DFT code, r²SCAN single point with band energies (9 atoms, 180 k-points, bands at 4 k-points): 16 s on 4 vCPUs (Intel Xeon).", "Our DFT code, r²SCAN DFPT Γ-point phonons, permittivity and Born charges with their ground state (9 atoms, 5×5×5 k-mesh, further k-points of its own for the field's response): 25 s on 16 vCPUs (AMD EPYC).", "pydefect, finite-size charge corrections, 13 runs: 2 to 3 s each on 4 vCPUs, summing to 27 s.", "Its runs, timed or not, include those on the perfect crystal, and the semilocal search for the defect's structures."]}}